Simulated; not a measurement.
{"formula": "CaCoP2O7", "space_group": "P-1", "property": "surface energy and band edges", "of": {"face": "(1 0 0)", "termination": "3 O, with Ca at 0.31 Å beneath it as cut"}, "method": {"name": "r²SCAN+U (U = 2.3 eV on Co) on a slab", "program": "dft"}, "notes": ["The cut breaks 9.5 Ca–O (2.34 to 2.60 Å) and 4.8 Co–O (2.15 Å) bonds per nm², for the two new faces together.", "In the slab, the orbitals that have a U started from the crystal's own filling. The free atoms were slightly shaken. The outer ions' other fillings weren't searched, and one may lie lower.", "The slab is bare and stoichiometric. A learned potential (PET-OMat) chose its cut and starting positions, from which r²SCAN+U relaxed it.", "The remaining notes are on the crystal's structure and ground state.", "In our tests on oxides, the gap in r²SCAN with a U missed measured ones by 0.5 eV on average, and was about as often too wide as too narrow.", "r²SCAN+U can choose the wrong magnetic order, or give one to a crystal that really has none."], "caution": "Some of these results are doubtful; see the notes after them.", "structure": {"cell": {"a": 6.563, "b": 6.543, "c": 6.462, "alpha": 96.83, "beta": 87.56, "gamma": 114.02}, "sites": [["Ca", "2i", 0.1918, 0.2366, 0.3696], ["Co", "2i", 0.2249, 0.6, 0.8506], ["P", "2i", 0.2544, 0.7333, 0.3585], ["P", "2i", 0.3251, 0.1382, 0.8729], ["O", "2i", 0.1325, 0.5525, 0.1779], ["O", "2i", 0.1382, 0.882, 0.4385], ["O", "2i", 0.1509, 0.8992, 0.8788], ["O", "2i", 0.2565, 0.2929, 0.7642], ["O", "2i", 0.3028, 0.6132, 0.5267], ["O", "2i", 0.4329, 0.2487, 0.0856], ["O", "2i", 0.482, 0.8992, 0.2699]], "relaxed_in": "r²SCAN+U (U = 2.3 eV on Co)", "starting_structure": "a calculated one from the Materials Project", "slab": {"atoms": 88, "thickness_A": 12.0, "surface_cell": {"a": 8.63, "b": 9.73, "gamma": 90.7}}}, "values": {"surface_energy_J_per_m2": null, "ionisation_energy_eV": null, "electron_affinity_eV": null}, "ground_state": {"method": "r²SCAN+U", "program": "dft", "energy_above_hull_meV_per_atom": 5, "magnetic_order": "antiferromagnetic"}, "notes_on_the_results": {"notes": ["The slab, or the cell that it's set against, may not have kept the crystal's state of spins and orbitals. So its figures are unreliable, and none is given as a value.", "The remaining notes are on the crystal's structure and ground state.", "The crystal's relaxation moved far from the starting structure.", "The crystal lies 5 meV per atom above another structure of this formula, one built by analogy with a form of CaCuP₂O₇, in space group P2_1/c."], "on_the_method": {"known_error": "None applies, since it gives no value."}}, "run_times": {"this_property": ["The learned potential PET-OMat, first guess at the structure, which DFT may not use (44 atoms): 31 s on 4 vCPUs (Intel Xeon).", "The learned potential PET-OMat, screening and relaxations of candidate slabs, 4 runs: from 3.1 min (at most 96 atoms, 1 face) to 15 min (at most 200 atoms, 10 faces) on 16 vCPUs, summing to 28 min.", "r²SCAN+U relaxation in a fixed cell, 7 runs (spin-polarised): from 1.9 min (44 atoms, 32 k-points, 7 steps) to 12 min (132 atoms, 4 k-points, cell with vacuum, 8 steps) on 16 vCPUs (AMD EPYC), summing to 39 min.", "r²SCAN+U single point, 8 runs (spin-polarised): from 20 s (44 atoms, 36 k-points) to 3.7 min (132 atoms, 8 k-points, cell with vacuum) on 16 vCPUs (AMD EPYC), summing to 13 min.", "r²SCAN+U single point with band energies, 3 runs (spin-polarised): from 13 s (44 atoms, 12 k-points, bands at 1 k-point) to 7.4 min (132 atoms, 8 k-points, bands at 17 k-points, cell with vacuum) on 16 vCPUs (AMD EPYC), summing to 8.1 min.", "HSE06 single point with band energies (44 atoms, 12 k-points, bands at 2 k-points, spin-polarised): 2.3 min on 16 vCPUs (AMD EPYC).", "HSE06 single point (88 atoms, 2 k-points, spin-polarised, cell with vacuum): 53 min on 32 vCPUs (AMD EPYC).", "Together these used 52 vCPU-hours.", "These runs were for 3 cuts of its faces together."]}}